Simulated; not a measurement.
{"formula": "Nb5V2Mo4", "space_group": "C2/m", "property": "optical response and colour of a metal", "method": {"name": "r²SCAN", "program": "dft", "known_error": "In our tests on 21 metals, its reflectance near 633 nm missed the measured one by 4 percentage points in the median, but by 19 to 28 in copper, TiN and AuAl₂, and in an earlier test by 38 in VN."}, "notes": ["The spectrum is that of independent particles, without local fields or spin–orbit coupling. The free electrons' damping isn't calculated, but taken as 0.1 eV. The transitions between bands are smeared by 0.1 eV, and their lifetimes, which would smooth peaks and dips, are left out.", "A reflectance is a flat surface's at normal incidence, and the colour is that of its mirror reflection in daylight. They and ε are means over polarisations. The film is free-standing and has that mean ε, and the sunlight is AM1.5G. The sphere is far smaller than the wavelength, and a value for a range is a mean over photon energy.", "The lowest plasmon is taken as the first energy at which ε₁ rises through zero with an ε₂ under 2, or under 5 if that zero is sharp. The strongest peak of energy loss can lie far higher. Over 8 eV ε₁ often grazes zero, so the plasmon can be many eV wide, and another zero could have counted. Its energy hasn't been tested against measurement."], "values": {"unscreened_plasma_energy_of_free_electrons_eV": 6.39, "least_unscreened_plasma_energy_over_polarisations_eV": 5.74, "polarisation_of_plasmon_and_onset": "in the direction in which the crystal conducts best", "lowest_plasmon_eV": 11.01, "interband_onset_eV": null, "reflectance_percent": {"450 nm": 58, "550 nm": 61, "633 nm": 61, "650 nm": 62}, "permittivity_at_633_nm": {"ε1": -4.0, "ε2": 28}, "interband_ε2": {"0.5 eV": 105, "0.75 eV": 53, "1 eV": 36, "1.25 eV": 28, "1.5 eV": 28, "2 eV": 27, "3 eV": 21, "5 eV": 17}, "plasmonic_quality_−ε1/ε2_at_633_nm": 0.14, "colour_CIELAB": {"L*": 82, "a*": -1, "b*": 3, "C*": 3}, "sunlight_absorbed_by_an_opaque_piece_percent": 31, "daylight_through_a_10_nm_film_percent": 15, "width_of_hyperbolic_range_eV": 0.0, "absorption_of_a_small_sphere_in_water_um2_per_um3": {"400 to 700 nm": 11, "700 to 1350 nm": 3.8}, "mean_interband_ε2_from_800_to_2500_nm": 44}, "structure": {"cell": {"a": 16.444, "b": 3.177, "c": 7.04, "beta": 104.16}, "sites": [["Nb", "2a", 0, 0, 0], ["Nb", "4i", 0.2763, 0, 0.3609], ["Nb", "4i", 0.3645, 0, 0.819], ["V", "4i", 0.0856, 0, 0.4591], ["Mo", "4i", 0.1804, 0, 0.9058], ["Mo", "4i", 0.4551, 0, 0.2817]], "relaxed_in": "r²SCAN", "starting_structure": "a calculated one from the Alexandria database"}, "ground_state": {"method": "r²SCAN", "program": "dft", "energy_above_hull_meV_per_atom": 70, "magnetic_order": "none"}, "notes_on_the_results": {"notes": ["The free electrons' plasma energy is 6.39 eV (7.3 along b, 6.0 nearly perpendicular to the ab plane and 5.7 at 3° from a). The plasmon is given for light polarised in the direction in which the crystal conducts best. With the transitions between bands, the lowest plasmon lies at 11.01 eV, where that polarisation's ε₁ rises through zero and ε₂, with the free electrons' part, is 0.92.", "For light polarised in the direction in which the crystal conducts best, the ε₂ of the transitions between bands is already over 1 at 0.3 eV, the lowest energy that is looked at, so no onset is given. A clear window, in which it stays under 1 just above the plasmon, is looked for only where the plasmon lies under 5 eV.", "At 633 nm, depending on the polarisation, the reflectance runs from 60 to 63%, a contrast of 3 points.", "The absorption of a small sphere of it in water has no strong, clear peak between 0.5 and 5 eV, but rises to 26 μm² per μm³ by 5 eV. The sphere's plasmon needs ε₁ near −3.5 and a small ε₂.", "From 3.59 eV to 4.11 eV, ε₁ is negative for one polarisation and positive for another. But to count as hyperbolic it has to be larger in size than ε₂ in both, and no such range is 0.05 eV wide. Within that stretch it comes nearest at 3.80 eV, where ε is −1.6 + 20i along b and 0.71 + 20i at 38° from c."]}, "run_times": {"this_property": ["r²SCAN single point with independent-particle optics (11 atoms, 405 k-points, 185 bands, k·p interpolation between the k-points): 1.8 min on 16 vCPUs (Intel Xeon)."]}}